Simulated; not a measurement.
{"fragment": "NH3", "formula": "H3N", "face": "Cu(111)", "about": "Part of a network of reactions for the thermal atomic layer deposition of Cu on itself. The slab was cut from the crystal at rev-vdW-DF2's lattice (a = 3.608 Å), and is 6.2 Å thick, with its lowest 50% of atoms held. In rev-vdW-DF2's tests of this slab with Cl, CO and an adatom, a finer k-mesh than the energies' moved an energy of adsorption by up to 0.02 eV (1.4%), a wider cell (where the site was the same) by 0.03 eV (2.2%), and more held layers by 0.04 eV (3.0%), where the percentages are of those energies' mean size.", "method": "Plane-wave PAW DFT. rev-vdW-DF2 made the structures and vibrations, from starts that learned potentials proposed, and r²SCAN+rVV10, optB88-vdW and RPBE are single points on those structures. optB88-vdW is close kin to rev-vdW-DF2, so their agreement shows little, and RPBE has no dispersion, so it binds large fragments too weakly. A star marks what is adsorbed. Each fragment is alone in its cell on a clean face, where a film that grows is crowded and rough. Energies are electronic, with no zero-point energy unless they say so. The slab is Cu64, with its lowest 32 atoms held, in a cell of 0.90 nm² by 22.5 Å, with a dipole correction. Its k-mesh is 2×2 shifted for structures and 4×4 shifted for energies, which are extrapolated from a Gaussian smearing of 0.2 eV. Each energy had a search for lower electronic states. rev-vdW-DF2's also tested for a magnet, and the other methods have spin only where it found one. Free molecules and solids were relaxed in rev-vdW-DF2 too, in cells and meshes of their own, and each method has one cutoff for them and the slab. Atoms count as bonded within 1.22 times the sum of their covalent radii plus 0.1 Å, and hollows of different stacking aren't told apart. Wavenumbers are with the slab held still, so by the reduced mass the stretch of a bond to one of its atoms is too low, by up to about half where that atom is much the lighter.", "search": "The learned potential PET-MAD relaxed 32 starts, which were made by docking it at random sites. It then tried 16 changes to the lowest. Another learned potential relaxed 96 more starts. DFT relaxed 1 of the proposed structures.", "known_errors": ["Against 9 binding energies of H, O and small molecules on Ru, Rh and Ir, derived from measurements, the mean absolute error was 0.33 eV (29% of the mean size) in rev-vdW-DF2, 0.49 (43%) in r²SCAN+rVV10, 0.33 (29%) in optB88-vdW and 0.29 (25%) in RPBE. In rev-vdW-DF2, all of them were too strong. RPBE's error is mostly that of NH₃ and two alkanes, which it binds too weakly or not at all. In rev-vdW-DF2, 7 differences between them of over 0.2 eV (0.61 on average) were 25% off, and 100% had the right sign. So rev-vdW-DF2 missed our pass mark (0.2 eV and 25%, with differences under 50% off and 85% right in sign). Trends between faces are barely tested. No measured case had a halogen, a precursor or a large ligand, or was on Mo or a compound.", "A random 75 early fragments were searched again, about three times as hard and from another seed. In rev-vdW-DF2 that found a state over 0.1 eV lower (3% of a mean formation energy) in 6 of them, by at most 0.8 eV. The larger ones among them had had about 50 to 65 starts on PET-MAD, where later ones have 112."], "adsorption_energy_eV": {"reaction": "NH3(g) → NH3*", "rev-vdW-DF2": -0.68, "r²SCAN+rVV10": -0.82, "optB88-vdW": -0.68, "RPBE": -0.22, "range": "0.60 eV, 100% of their mean size (0.14 eV without RPBE)", "signs": "agree"}, "desorption": {"about": "Whole, by detailed balance with an ideal gas, assuming that every collision sticks with no barrier, on 15 sites a nm². It may react sooner. The adsorbate's atoms vibrate harmonically on a rigid slab, with imaginary modes and those under 50 cm⁻¹ raised to that, which understates the entropy of what is loosely bound.", "°C": [200, 300, 400], "rev-vdW-DF2_zero_point_change_on_adsorbing_eV": 0.09, "free_energy_of_adsorption_at_10_Pa_eV": {"rev-vdW-DF2": [0.41, 0.62, 0.83], "r²SCAN+rVV10": [0.26, 0.47, 0.68], "optB88-vdW": [0.41, 0.61, 0.82], "RPBE": [0.87, 1.08, 1.28]}, "log10_rate_constant_per_s": {"rev-vdW-DF2": [8.7, 9.7, 10.4], "r²SCAN+rVV10": [7.1, 8.4, 9.3], "optB88-vdW": [8.6, 9.6, 10.4], "RPBE": [13.5, 13.7, 13.8], "range": [6.4, 5.3, 4.5], "range_without_RPBE": [1.6, 1.3, 1.1]}}, "in_rev-vdW-DF2": {"bonded": "N to 1 Cu", "bonds_to_the_slab_Å": {"N1–Cu(s)": [2.1]}, "own_bonds_Å": {"N1–H2": 1.02, "N1–H3": 1.02, "N1–H4": 1.02}, "bader_charge_e": 0.1, "bader_charges_e": {"N1": -1.02, "H2": 0.37, "H3": 0.37, "H4": 0.38}, "work_function_eV": {"clean": 5.02, "with_it": 4.05}, "d_band_centre_of_the_bonded_atoms_when_clean_eV": -2.44, "largest_move_of_a_slab_atom_Å": 0.16, "wavenumbers_cm-1": "54 90 94 272 512 514 1126 1589 1590 3325 3449 3451", "structure_Å": "N1 0.00 0.00 2.26; H2 0.90 -0.32 2.63; H3 -0.17 0.94 2.62; H4 -0.73 -0.62 2.62; Cu(s) 0.01 0.00 0.16"}, "run_times": ["a search for a fragment's poses with the learned potential PET-MAD (68 atoms): 130 s on 16 vCPUs (Intel Xeon).", "relaxations with a learned potential, and not DFT (68 atoms): 5 s on one shared H100.", "rev-vdW-DF2 relaxation of a slab, 2 runs (64 to 68 atoms): 33 to 258 s each on 16 vCPUs (AMD EPYC, Intel Xeon).", "rev-vdW-DF2 single point on a slab, with a search for lower electronic states, 3 runs (64 to 68 atoms): 61 to 1,121 s each on 16 vCPUs (AMD EPYC, Intel Xeon).", "r²SCAN+rVV10 single point on a slab, with a search for lower electronic states, 2 runs (64 to 68 atoms): 156 to 236 s each on 16 vCPUs (AMD EPYC).", "optB88-vdW single point on a slab, with a search for lower electronic states, 2 runs (64 to 68 atoms): 51 to 91 s each on 16 vCPUs (AMD EPYC, Intel Xeon).", "RPBE single point on a slab, with a search for lower electronic states, 2 runs (64 to 68 atoms): 35 to 42 s each on 16 vCPUs (AMD EPYC).", "rev-vdW-DF2 force constants of an adsorbate by finite differences in the DFT code (68 atoms): 854 s on 16 vCPUs (Intel Xeon)."]}